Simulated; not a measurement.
{"formula": "La3CO2", "space_group": "P-3m1", "property": "relaxed structure and formation energy", "method": {"name": "r²SCAN", "program": "dft", "known_error": "On oxides and halides in our tests, it missed measured formation enthalpies by 0.07 eV per atom and volumes by 1% on average. Its competing phases and elements may have used any of our builds. Put on one zero, their energies agreed within 0.13 meV per atom in nine of ten, but about one magnetic run in fifty ended in another state."}, "notes": ["A learned potential took the relaxation's first steps, and DFT finished it. No distortion of lower symmetry was looked for, except any that an order of spins or orbitals brings, so the crystal may be unstable against one.", "The hull is built from a list of measured and predicted phases of these elements, in the same method. Most of those were relaxed by a learned potential and then loosely by DFT, which in a few left the potential's cell as it was.", "The states at the Fermi level are averaged over about 0.1 eV.", "A label such as La1 counts that element's sites, in the structure's order.", "The formation energy is relative to double hcp La, graphite and O₂ molecules."], "values": {"formation_energy_eV_per_atom": -2.133, "energy_above_hull_meV_per_atom": 37, "cohesive_energy_eV_per_atom": 6.31, "band_gap_eV": 0.0, "states_at_fermi_level_per_eV_per_atom": 0.24, "unenhanced_sommerfeld_coefficient_mJ_per_K2_per_mol_of_atoms": 0.57, "density_g_per_cm3": 6.83, "volume_Å3_per_atom": 18.67, "magnetic_order": "none", "dimensions_of_bonding": 3, "is_polar": false, "nearest_neighbours_Å": {"La–O": 2.51, "La–C": 2.62}, "neighbours": {"La1": "6 O at 2.51 Å [LaO₆ octahedron, angles 83 to 97°]", "La2": "3 C at 2.62 Å and 3 O at 2.85 Å [LaC₃O₃ octahedron, angles 83 to 93°]", "C": "6 La at 2.62 Å", "O": "6 La (3 at 2.51 and 3 at 2.85 Å)"}, "shortest_distances_of_other_pairs_Å": {"La–La": 3.65}, "lowest_mixture_of_other_formulas": [{"formula": "La6CO5", "space_group": "C2/m", "share_of_atoms": 0.8, "formation_energy_eV_per_atom": -2.635, "structure_is_by_analogy": true}, {"formula": "LaC", "space_group": "P-1", "share_of_atoms": 0.2, "formation_energy_eV_per_atom": -0.287, "structure_is_from": "Alexandria"}], "energy_above_that_mixture_meV_per_atom": 32}, "structure": {"cell": {"a": 3.767, "c": 9.116}, "sites": [["La", "1a", 0, 0, 0], ["La", "2d", "1/3", "2/3", 0.3389], ["C", "1b", 0, 0, 0.5], ["O", "2d", "1/3", "2/3", 0.8631]], "relaxed_in": "r²SCAN", "before_relaxation": {"source": "a calculated one from the Open Quantum Materials Database", "space_group": "P-3m1", "cell": {"a": 3.745, "c": 9.082}, "sites": [["La", "1a", 0, 0, 0], ["La", "2d", "1/3", "2/3", 0.3385], ["C", "1b", 0, 0, 0.5], ["O", "2d", "1/3", "2/3", 0.8615]]}}, "notes_on_the_results": {"notes": ["Through its 6 O, La1 shares edges with 12 La, and corners with 6 La (La–O–La 170°). Through its 3 C and 3 O, La2 shares edges with 12 La, and corners with 6 La (La–C/O–La 170 to 180°).", "The crystal lies 37 meV per atom above another structure of this formula, one built by analogy with a form of Pr₃CO₂, in space group Fddd. That structure has a formation energy of −2.170 eV per atom and 18.4 Å³ per atom, and is listed with 24 atoms in its primitive cell. On its own mesh of k-points, that structure's gap is zero in r²SCAN.", "No lower state came from starting with parallel spins."]}, "run_times": {"relaxation_and_ground_state": ["The learned potential PET-MAD, first guess at the structure, which DFT may not use (6 atoms): 12 s on 4 vCPUs (AMD EPYC).", "r²SCAN single point, 5 runs (6 atoms): from 8 s (72 k-points, spin-polarised) to 17 s (882 k-points) on 4 vCPUs (Intel Xeon), summing to 59 s.", "r²SCAN relaxation (6 atoms, 400 k-points, 6 steps): 15 s on 4 vCPUs (Intel Xeon).", "r²SCAN single point with band energies (6 atoms, 540 k-points, bands at 202 k-points): 19 s on 4 vCPUs (Intel Xeon).", "Together these used 7.0 vCPU-minutes."]}}